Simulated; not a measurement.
{"formula": "NiPdSi2", "space_group": "P2_1/m", "property": "dilute substitutional solute", "of": {"solute": "Ga"}, "method": {"name": "r²SCAN supercell, relaxed in a fixed cell and corrected for its strain", "program": "dft", "known_error": "In pure non-magnetic metals, plain r²SCAN missed 22 measured heats of solution by 0.13 eV on average and up to 0.5, 32 changes of volume by 0.6 Å³ and up to 3.8, with transition metals' the worst, and 18 bindings with a vacancy by 0.07 eV and up to 0.2, and all three heats at saturation were 0.3 to 0.7 eV too high; no compound was checked."}, "notes": ["One atom of Ga took the place of one of Si or Pd or Ni in a supercell of 64 atoms that repeats every 10.4 Å, and the atoms were relaxed in the fixed cell. Each of four unlike sites was calculated.", "No site between the atoms was calculated. Each relaxation kept its starting symmetry, so a lower form with less would have been missed. Zero-point motion and the entropy of vibrations are left out.", "An element's sites are numbered in the order in which the structure lists them."], "caution": "The crystal's structure or ground state is in some doubt; see the notes after the results.", "structure": {"cell": {"a": 5.359, "b": 3.41, "c": 5.86, "beta": 90.45}, "sites": [["Ni", "2e", 0.0071, 0.25, 0.3098], ["Pd", "2e", 0.5031, 0.25, 0.1958], ["Si", "2e", 0.1587, 0.25, 0.9208], ["Si", "2e", 0.704, 0.25, 0.578]], "relaxed_in": "r²SCAN", "starting_structure": "an ordered model of a disordered alloy, made by putting other elements into a structure from the Materials Project or the Crystallography Open Database and relaxing it with the learned potential PET-OMat"}, "values": {"replaces": "Si", "site": ["Si", "2e", 0.1587, 0.25, 0.9208], "heat_of_solution_from_its_element_eV": -0.22, "chemical_potential_of_the_replaced_atom_for_that_heat_from_its_element_eV": -0.09, "heat_of_solution_at_saturation_eV": 0.11, "change_of_volume_Å3_per_solute_atom": 1.6}, "ground_state": {"method": "r²SCAN", "program": "dft", "energy_above_hull_meV_per_atom": 38, "magnetic_order": "none"}, "notes_on_the_results": {"notes": ["Its heat of solution on Si1 is −0.22 eV, counted from α-Ga (space group Cmce), so dissolving it gives off heat. That is for the growth of the host that favours the solute most, with a chemical potential, counted from the element at 0 K, of −0.09 eV for Si, in equilibrium with solid NiPdSi (structure by analogy). It would be −0.21 eV on Si2, 1.39 eV on Pd and 1.40 eV on Ni, in the growth that favours each. At saturation the heat on Si1 is 0.11 eV, with chemical potentials, counted from the elements at 0 K, of −0.33 eV for Ga and −0.09 eV for Si, in equilibrium with solid NiSi₂ from the Materials Project, solid NiPdSi (structure by analogy) and solid PdGa from the Materials Project. That heat depends on how stable solid NiPdSi really is, for which only a predicted structure was used. The higher that is, the less dissolves. The host lies 38 meV per atom above its competing phases, which set the chemical potentials. Its own atoms' are on average that much higher, and one element's may be several times that, which would shift the heats.", "Relaxing moves the nearest atoms: 3 Ni by 0.08 Å outwards on average; 3 Pd by 0.05 Å outwards on average; 2 Si by 0.01 Å outwards on average. By the cell's stress and the host's bulk modulus, each atom of Ga would swell the crystal by 1.6 Å³, or 12% of a mean atom's volume. No moment was put on the solute.", "The remaining notes are on the crystal's structure and ground state.", "Another structure of this formula, one from the Materials Project in space group Pmc2_1, lies 9 meV per atom below the crystal."]}, "run_times": {"this_property": ["Choice of a supercell: 2 s on 16 vCPUs (AMD EPYC).", "r²SCAN single point, 11 runs: from 14 s (8 atoms, 1,440 k-points) to 3.5 min (64 atoms, 180 k-points) on 16 vCPUs (AMD EPYC), summing to 20 min.", "r²SCAN relaxation in a fixed cell, 8 runs (64 atoms, 3×3×3 k-mesh): from 51 s to 95 s (both of those: 5 steps) on 16 vCPUs (AMD EPYC), summing to 9.5 min.", "Together these used 7.7 vCPU-hours.", "Its runs, timed or not, include those on the perfect crystal, but not any shared ones behind its elements' energies and its competing phases."]}}